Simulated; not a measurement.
{"material": "CuZn(110) on HfO₂(−111) (baddeleyite structure)", "family": "metal films on oxides and halides", "design": {"metal": "CuZn(110)", "substrate": "HfO2(-111)"}, "interface": "CuZn(110) on HfO₂(−111) (baddeleyite structure)", "metal_structure": "caesium chloride", "model": "A clean film on a clean face, at 0 K. It is strained to a common cell with at least six of its atoms to a layer, and never to a smaller one or a multiple of that, even where the two lattices match, so it usually meets the face at many different sites. The work of adhesion is the work to part them, or twice the metal's surface energy if that is less. The contact angle follows from it by the Young–Dupré equation.", "method": "r²SCAN+rVV10 with PAW at 450 eV, in the DFT code. The learned potential PET-MAD searched for the face's reconstruction and the film's placing, and DFT relaxed the lowest that it found, with the ceramic's lower half held and the film's outer layers rigid. There is no dipole correction. Each material's crystal and surface energy, and an insulator's band edges, were calculated once beforehand, and aren't among this design's timed runs.", "check_against_measurements": {"summary": "The work of adhesion was compared with published wetting, mostly read at second hand (Harding 1970, Ogino 1973, Li 1992, Gladkikh 2015, and others). Nearly all is of liquid drops, whose works were divided by 0.78, the median ratio of the liquids' measured tensions to the calculated surface energies. On 46 pairs, changes were 0.73 J/m² off, against 0.84 for predicting none, but changes of substrate alone were no better than predicting none, and Fe, Co and Ni on silica came out about 1 J/m² too low. So the least change is supported only for a change of metal. A single contact angle, fitted to all pairs, does better, at 0.60. Pairs that reacted in the laboratory were left out, though some are allowed here, such as Ti on MgO. The angle was not scored, and the height and the barrier are unchecked. Three pairs that were found later, on Y₂O₃ and BaTiO₃, were missed by 0.4 to 0.6 J/m², and leave those figures nearly as they are. Only 16 of the listed crystals were compared, so the rest are unchecked, as are films of Sb, Bi and compounds.", "properties": {"work of adhesion": {"bar": "missed, with an error in a change of 0.73 J/m² where at most 0.45 was allowed, and 73% of signs right where 80% were needed", "least_change_taken_as_resolved": "0.8 J/m²"}}, "failed": {"a work of adhesion's change between two substrates": "an error in a change of 0.68 J/m², against a bar of 0.45 and 0.60 for predicting no change"}}, "warnings": ["The film is perfectly ordered, and none of its elements is let gather at a face. Its contact angle is only formal."], "work_of_adhesion_J_per_m2": 0.95, "work_to_part_J_per_m2": 0.95, "work_to_part_before_sides_relax_J_per_m2": 1.32, "work_to_part_by_PET_MAD_J_per_m2": 0.63, "given_back_as_sides_relax_J_per_m2": {"film": 0.11, "ceramic": 0.26}, "contact_angle_degrees": 114, "metal_surface_energy_J_per_m2": 1.61, "ceramic_surface_energy_mean_of_both_faces_J_per_m2": 1.49, "first_layer_above_highest_ceramic_atom_angstrom": 1.74, "first_layer_to_nearest_ceramic_atom": {"Cu–O": {"least_angstrom": 1.97, "mean_angstrom": 2.6, "film_atoms": 7, "film_atoms_near_the_least": 3, "near_means_within_angstrom": 0.35}, "Cu–Hf": {"least_angstrom": 2.89, "mean_angstrom": 3.23, "film_atoms": 7, "film_atoms_near_the_least": 4, "near_means_within_angstrom": 0.35}, "Zn–O": {"least_angstrom": 1.97, "mean_angstrom": 2.59, "film_atoms": 7, "film_atoms_near_the_least": 3, "near_means_within_angstrom": 0.35}, "Zn–Hf": {"least_angstrom": 2.95, "mean_angstrom": 3.26, "film_atoms": 7, "film_atoms_near_the_least": 4, "near_means_within_angstrom": 0.35}}, "in_the_top_angstrom_of_a_cell_of_the_bare_face": "4 O and 1 Hf", "area_angstrom2": 87.3, "film_principal_strains": [0.0697, -0.0239], "angle_as_laid_between_film_shortest_in_plane_bond_and_face_shortest_repeat_degrees": 21.1, "k_mesh": [4, 2, 1], "electron_barrier_with_HSE06_edges_eV": 2.0, "ceramic_HSE06_gap_on_its_mesh_eV": 5.71, "barrier_range_over_the_middle_atoms_eV": 0.82, "barrier_definition": "The bulk's HSE06 conduction edge, lined up on the electrostatic potential at the slab's middle atoms, less the slab's r²SCAN+rVV10 Fermi level. The range is the span of those atoms' line-ups. That span is between single sites of a thin, relaxed slab, and isn't the mean's error. In 173 test designs the innermost atoms alone moved the mean by at most about 0.25 eV.", "bulk_HSE06_and_r2SCAN_edges_seconds_on_16_CPUs": 60, "crystals": ["HfO₂ is indexed in P21/c, with a = 5.092 Å, b = 5.184 Å, c = 5.259 Å, β = 99.3°, as DFT relaxed it.", "CuZn is indexed in Pm-3m, with a = 2.906 Å, as DFT relaxed it. It started from the Crystallography Open Database's entry 9008814, which PET-MAD relaxed first."], "structure_relaxed_by_PET_MAD": {"cell_angstrom": [[3.222, 6.513, 0.0], [-10.182, 6.513, 0.0], [0.0, 0.0, 27.737]], "elements": ["O", "O", "O", "O", "O", "O", "Hf", "Hf", "O", "O", "Hf", "Hf", "Hf", "Hf", "O", "O", "Hf", "Hf", "O", "O", "O", "O", "O", "O", "O", "O", "O", "O", "O", "O", "Hf", "Hf", "O", "O", "Hf", "Hf", "Hf", "Hf", "O", "O", "Hf", "Hf", "O", "O", "O", "O", "O", "O", "O", "O", "O", "O", "O", "O", "Hf", "Hf", "O", "O", "Hf", "Hf", "Hf", "Hf", "O", "O", "Hf", "Hf", "O", "O", "O", "O", "O", "O", "Zn", "Zn", "Zn", "Zn", "Zn", "Zn", "Zn", "Cu", "Cu", "Cu", "Cu", "Cu", "Cu", "Cu", "Zn", "Zn", "Zn", "Zn", "Zn", "Zn", "Zn", "Cu", "Cu", "Cu", "Cu", "Cu", "Cu", "Cu", "Zn", "Zn", "Zn", "Zn", "Zn", "Zn", "Zn", "Cu", "Cu", "Cu", "Cu", "Cu", "Cu", "Cu", "Zn", "Zn", "Zn", "Zn", "Zn", "Zn", "Zn", "Cu", "Cu", "Cu", "Cu", "Cu", "Cu", "Cu"], "positions_angstrom": [[-1.777, 8.103, 5.5], [-8.479, 8.103, 5.5], [-2.051, 2.442, 5.941], [-5.531, 8.955, 5.941], [-3.516, 5.781, 6.031], [-6.996, 12.294, 6.031], [-0.054, 1.502, 6.378], [-3.534, 8.015, 6.378], [0.093, 3.618, 6.38], [-3.387, 10.131, 6.38], [-1.897, 4.388, 6.647], [-5.377, 10.902, 6.647], [1.404, 5.097, 6.925], [-5.298, 5.097, 6.925], [-0.534, 5.974, 6.684], [-7.236, 5.974, 6.684], [-0.424, 8.026, 6.936], [-7.126, 8.026, 6.936], [-3.848, 3.661, 7.434], [-7.328, 10.174, 7.434], [1.572, 7.061, 7.64], [-5.13, 7.061, 7.64], [-2.363, 7.959, 7.983], [-9.065, 7.959, 7.983], [-1.662, 4.091, 8.615], [-5.142, 10.605, 8.615], [1.119, 4.788, 8.985], [-5.583, 4.788, 8.985], [-0.148, 8.24, 9.221], [-6.85, 8.24, 9.221], [-3.614, 3.913, 9.527], [-7.094, 10.426, 9.527], [-3.41, 5.942, 9.63], [-6.89, 12.456, 9.63], [1.348, 6.828, 9.787], [-5.354, 6.828, 9.787], [-2.122, 7.497, 9.957], [-8.824, 7.497, 9.957], [-0.579, 1.878, 10.121], [-4.06, 8.394, 10.122], [-0.39, 3.898, 10.219], [-3.866, 10.415, 10.221], [-0.607, 6.085, 10.552], [-7.306, 6.085, 10.555], [-1.884, 9.522, 10.8], [-8.588, 9.519, 10.799], [-2.312, 3.764, 11.126], [-5.794, 10.28, 11.127], [1.577, 6.418, 11.816], [-5.12, 6.417, 11.811], [-2.357, 7.25, 12.156], [-9.059, 7.236, 12.166], [-0.129, 4.157, 12.348], [-3.611, 10.668, 12.35], [-0.384, 6.332, 12.695], [-7.066, 6.329, 12.712], [-0.229, 8.361, 12.96], [-6.934, 8.363, 12.941], [-2.167, 9.244, 12.905], [1.307, 2.724, 12.894], [-2.09, 3.413, 13.102], [-5.587, 9.921, 13.093], [-4.071, 4.251, 13.289], [-7.555, 10.766, 13.291], [2.812, 6.323, 13.406], [-3.882, 6.315, 13.392], [-0.604, 1.995, 13.642], [-4.077, 8.518, 13.668], [-1.887, 5.382, 13.817], [-5.36, 11.889, 13.833], [0.924, 6.206, 14.292], [-5.752, 6.229, 14.295], [-1.277, 15.327, 15.887], [-5.119, 11.509, 15.915], [-5.555, 14.414, 16.071], [-9.875, 13.455, 16.011], [-6.04, 17.135, 16.103], [-10.426, 16.131, 16.022], [-0.638, 12.547, 16.35], [-2.127, 7.936, 16.081], [-2.597, 10.548, 16.171], [-3.153, 13.41, 16.064], [-7.376, 12.578, 16.327], [-3.692, 16.161, 16.05], [-7.932, 15.361, 15.856], [-8.609, 17.936, 15.904], [-1.977, 9.282, 18.186], [-2.516, 12.106, 18.146], [-3.122, 14.829, 18.095], [-7.343, 14.087, 18.154], [-6.84, 11.096, 18.159], [-7.908, 16.75, 18.032], [-8.489, 19.465, 18.037], [-0.659, 14.14, 18.144], [-4.394, 10.264, 18.063], [-4.923, 12.943, 18.032], [-5.985, 18.663, 18.116], [-5.447, 15.837, 18.2], [-9.754, 14.819, 18.108], [-0.099, 11.045, 18.17], [-1.388, 15.262, 20.182], [-5.144, 11.54, 20.182], [-5.678, 14.331, 20.182], [-9.968, 13.401, 20.182], [-6.212, 17.122, 20.182], [-10.502, 16.192, 20.182], [-0.854, 12.47, 20.182], [-2.198, 7.818, 20.182], [-2.732, 10.609, 20.182], [-3.266, 13.4, 20.182], [-7.556, 12.47, 20.182], [-3.8, 16.192, 20.182], [-8.09, 15.262, 20.182], [-8.624, 18.053, 20.182], [-2.465, 9.214, 22.236], [-2.999, 12.005, 22.236], [-3.533, 14.796, 22.236], [-7.823, 13.866, 22.236], [-7.289, 11.074, 22.236], [-8.357, 16.657, 22.236], [-8.891, 19.449, 22.236], [-1.121, 13.866, 22.237], [-4.877, 10.144, 22.237], [-5.411, 12.935, 22.237], [-6.479, 18.518, 22.237], [-5.945, 15.727, 22.237], [-10.235, 14.796, 22.237], [-0.587, 11.074, 22.237]]}, "structure_relaxed_by_DFT": {"cell_angstrom": [[3.222, 6.513, 0.0], [-10.182, 6.513, 0.0], [0.0, 0.0, 27.737]], "elements": ["O", "O", "O", "O", "O", "O", "Hf", "Hf", "O", "O", "Hf", "Hf", "Hf", "Hf", "O", "O", "Hf", "Hf", "O", "O", "O", "O", "O", "O", "O", "O", "O", "O", "O", "O", "Hf", "Hf", "O", "O", "Hf", "Hf", "Hf", "Hf", "O", "O", "Hf", "Hf", "O", "O", "O", "O", "O", "O", "O", "O", "O", "O", "O", "O", "Hf", "Hf", "O", "O", "Hf", "Hf", "Hf", "Hf", "O", "O", "Hf", "Hf", "O", "O", "O", "O", "O", "O", "Zn", "Zn", "Zn", "Zn", "Zn", "Zn", "Zn", "Cu", "Cu", "Cu", "Cu", "Cu", "Cu", "Cu", "Zn", "Zn", "Zn", "Zn", "Zn", "Zn", "Zn", "Cu", "Cu", "Cu", "Cu", "Cu", "Cu", "Cu", "Zn", "Zn", "Zn", "Zn", "Zn", "Zn", "Zn", "Cu", "Cu", "Cu", "Cu", "Cu", "Cu", "Cu", "Zn", "Zn", "Zn", "Zn", "Zn", "Zn", "Zn", "Cu", "Cu", "Cu", "Cu", "Cu", "Cu", "Cu"], "positions_angstrom": [[-1.777, 8.103, 5.5], [-8.479, 8.103, 5.5], [-2.051, 2.442, 5.941], [-5.531, 8.955, 5.941], [-3.516, 5.781, 6.031], [-6.996, 12.294, 6.031], [-0.054, 1.502, 6.378], [-3.534, 8.015, 6.378], [0.093, 3.618, 6.38], [-3.387, 10.131, 6.38], [-1.897, 4.388, 6.647], [-5.377, 10.902, 6.647], [1.404, 5.097, 6.925], [-5.298, 5.097, 6.925], [-0.534, 5.974, 6.684], [-7.236, 5.974, 6.684], [-0.424, 8.026, 6.936], [-7.126, 8.026, 6.936], [-3.848, 3.661, 7.434], [-7.328, 10.174, 7.434], [1.572, 7.061, 7.64], [-5.13, 7.061, 7.64], [-2.363, 7.959, 7.983], [-9.065, 7.959, 7.983], [-1.662, 4.091, 8.615], [-5.142, 10.605, 8.615], [1.119, 4.788, 8.985], [-5.583, 4.788, 8.985], [-0.148, 8.24, 9.221], [-6.85, 8.24, 9.221], [-3.614, 3.913, 9.527], [-7.094, 10.426, 9.527], [-3.41, 5.942, 9.63], [-6.89, 12.456, 9.63], [1.348, 6.828, 9.787], [-5.354, 6.828, 9.787], [-2.122, 7.497, 9.957], [-8.824, 7.497, 9.957], [-0.588, 1.877, 10.102], [-4.069, 8.39, 10.106], [-0.389, 3.893, 10.226], [-3.864, 10.408, 10.23], [-0.618, 6.079, 10.522], [-7.316, 6.08, 10.526], [-1.893, 9.519, 10.773], [-8.6, 9.516, 10.768], [-2.315, 3.764, 11.109], [-5.795, 10.28, 11.105], [1.569, 6.38, 11.779], [-5.123, 6.361, 11.77], [-2.37, 7.24, 12.133], [-9.075, 7.227, 12.137], [-0.136, 4.132, 12.336], [-3.618, 10.638, 12.341], [-0.39, 6.316, 12.677], [-7.078, 6.311, 12.691], [-0.229, 8.346, 12.877], [-6.934, 8.344, 12.841], [-2.173, 9.224, 12.924], [1.302, 2.707, 12.901], [-2.095, 3.388, 13.091], [-5.598, 9.894, 13.079], [-4.083, 4.23, 13.26], [-7.571, 10.748, 13.237], [2.812, 6.298, 13.383], [-3.888, 6.291, 13.362], [-0.632, 1.96, 13.599], [-4.114, 8.476, 13.613], [-1.906, 5.373, 13.78], [-5.379, 11.876, 13.784], [0.905, 6.193, 14.253], [-5.776, 6.208, 14.246], [-1.248, 15.344, 15.823], [-5.118, 11.514, 15.862], [-5.537, 14.421, 15.981], [-9.868, 13.475, 15.971], [-6.006, 17.137, 16.034], [-10.423, 16.142, 15.975], [-0.605, 12.578, 16.302], [-2.111, 7.961, 16.017], [-2.574, 10.596, 16.084], [-3.144, 13.41, 15.997], [-7.362, 12.597, 16.26], [-3.684, 16.15, 16.005], [-7.937, 15.364, 15.819], [-8.596, 17.926, 15.84], [-1.951, 9.306, 18.102], [-2.495, 12.13, 18.063], [-3.081, 14.847, 18.018], [-7.328, 14.122, 18.063], [-6.813, 11.099, 18.063], [-7.856, 16.78, 17.952], [-8.46, 19.479, 17.949], [-0.625, 14.179, 18.069], [-4.343, 10.291, 17.987], [-4.92, 12.966, 17.956], [-5.943, 18.682, 18.049], [-5.405, 15.831, 18.114], [-9.729, 14.856, 18.039], [-0.068, 11.044, 18.071], [-1.403, 15.271, 20.083], [-5.159, 11.55, 20.083], [-5.693, 14.341, 20.083], [-9.983, 13.41, 20.083], [-6.227, 17.132, 20.083], [-10.517, 16.202, 20.083], [-0.869, 12.48, 20.083], [-2.213, 7.828, 20.083], [-2.747, 10.619, 20.083], [-3.281, 13.41, 20.083], [-7.571, 12.48, 20.083], [-3.815, 16.202, 20.083], [-8.105, 15.271, 20.083], [-8.639, 18.063, 20.083], [-2.48, 9.223, 22.138], [-3.014, 12.015, 22.138], [-3.548, 14.806, 22.138], [-7.838, 13.876, 22.138], [-7.304, 11.084, 22.138], [-8.372, 16.667, 22.138], [-8.906, 19.458, 22.138], [-1.136, 13.876, 22.138], [-4.892, 10.154, 22.138], [-5.426, 12.945, 22.138], [-6.494, 18.528, 22.138], [-5.96, 15.736, 22.138], [-10.25, 14.806, 22.138], [-0.602, 11.084, 22.138]]}, "run_times": ["search of a film's placings with PET-MAD (128 atoms): 151 s on 16 vCPUs (AMD EPYC).", "r²SCAN+rVV10 relaxation of a slab, 5 runs (56 to 128 atoms): 65 to 334 s each on 16 vCPUs (AMD EPYC, Intel Xeon).", "r²SCAN+rVV10 levels of a slab (128 atoms): 100 s on 16 vCPUs (AMD EPYC)."]}